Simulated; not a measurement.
{"formula": "SrB12H12", "space_group": "P31c", "property": "orbital make-up of the electronic states", "method": {"name": "r²SCAN, with Löwdin's projections of the states", "program": "our DFT code", "known_error": "In our tests on 61 crystals, our DFT code and VASP agreed within 0.05 eV on a centre and 1 point on a share nine times in ten, but another choice of orbitals often changes a share by 10 to 60% of itself, and typically moves a centre by 0.1 eV, or by 0.3 for an early metal's d and 0.7 for a metal's p."}, "notes": ["Our DFT code projects the states on free atoms' orbitals, made orthogonal by Löwdin's method, and our own script averages over energy, so counts and shares are approximate.", "A shell's centre is the mean energy of the middle 80% of its filled states, over all its element's atoms, and its marks are the means around their 10% and 90% points. Its count includes its share of the bonds, so a formally empty shell has one too.", "Energies are from the valence-band top, and states are counted down to −12 eV, or −17 for B 2p. A shell may have gaps between its marks, so its centre is a mean and needn't be a level. Weight in a distant band can pull a mark far out, and the centre too.", "The shares of the highest filled and the lowest empty state are means over any states that are degenerate with them. Those within 0.3 eV can differ, since a flatter band nearby can outweigh that state.", "The rest of the states lies in shells that aren't named, such as most elements' outer s, or in no orbital, as between the atoms. At the lowest empty state it is so large that the named shells are a poor description. Most metals' empty p shells aren't projected on, so their neighbours' counts and shares take in part of that weight.", "The empty d shell of Sr is projected on for the shares, and not for the counts.", "The d shell of Sr is wide enough to take in part of the neighbours' states, so its weight in the filled states can be too high.", "The remaining notes are on the crystal's structure and ground state.", "The gap in r²SCAN is typically 20 to 30% too narrow, by our tests."], "structure": {"cell": {"a": 7.039, "c": 11.436}, "sites": [["Sr", "2b", "1/3", "2/3", -0.0002], ["B", "6c", 0.0724, 0.4723, 0.3441], ["B", "6c", 0.137, 0.7327, 0.4003], ["B", "6c", 0.1721, 0.5451, 0.4888], ["B", "6c", 0.2128, 0.7084, 0.2552], ["H", "6c", 0.0005, 0.7801, 0.9217], ["H", "6c", 0.0614, 0.4585, 0.573], ["H", "6c", 0.1119, 0.4466, 0.8207], ["H", "6c", 0.1266, 0.7392, 0.1727]], "relaxed_in": "r²SCAN", "starting_structure": "a calculated one from the Materials Project"}, "values": {"filled_shells": {"B 2p": {"electrons_per_atom": 2.4, "centre_eV": -2.35, "lower_mark_eV": -8.0, "upper_mark_eV": -0.2}, "H 1s": {"electrons_per_atom": 1.0, "centre_eV": -2.48, "lower_mark_eV": -5.6, "upper_mark_eV": -0.3}}, "shares_within_0.3_eV_of_the_valence_band_top_percent": {"B 2p": 83, "H 1s": 15, "Sr 4d": 1, "the rest": 1}, "shares_within_0.3_eV_of_the_conduction_band_bottom_percent": {"B 2p": 47, "Sr 4d": 38, "H 1s": 5, "the rest": 11}, "shares_of_the_highest_filled_state_percent": {"B 2p": 84, "H 1s": 14, "Sr 4d": 1, "the rest": 1}, "shares_of_the_lowest_empty_state_percent": {"H 1s": 28, "B 2p": 14, "Sr 4d": 1, "the rest": 57}}, "ground_state": {"method": "r²SCAN", "program": "our DFT code", "energy_above_hull_meV_per_atom": 0, "magnetic_order": "none"}, "run_times": {"this_property": ["Our DFT code, r²SCAN single point with density of states, 2 runs (50 atoms, 48 k-points, 405-point k-mesh for the density of states): 51 to 53 s each on 16 vCPUs (AMD EPYC).", "Of these, the runs added for the analysis of the shells (methods run: r²SCAN) used 14 vCPU-minutes.", "Of these, the runs added for the analysis of the band edges (methods run: r²SCAN) used 14 vCPU-minutes.", "A calculation may also rest on runs that weren't added for it."]}}